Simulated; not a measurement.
{"formula": "C14H13NO6Zn", "space_group": "P-1", "property": "orbital make-up of the electronic states", "method": {"name": "r²SCAN+rVV10, with Löwdin's projections of the states", "program": "our DFT code", "known_error": "In our tests on 61 crystals, our DFT code and VASP agreed within 0.05 eV on a centre and 1 point on a share nine times in ten, but another choice of orbitals often changes a share by 10 to 60% of itself, and typically moves a centre by 0.1 eV, or by 0.3 for an early metal's d and 0.7 for a metal's p."}, "notes": ["Our DFT code projects the states on free atoms' orbitals, made orthogonal by Löwdin's method, and our own script averages over energy, so counts and shares are approximate.", "A shell's centre is the mean energy of the middle 80% of its filled states, over all its element's atoms, and its marks are the means around their 10% and 90% points. Its count includes its share of the bonds, so a formally empty shell has one too.", "What a shell has below the lowest energy that is counted, as in the 2s bands of N, O and F, is left out, so its count can be short.", "In our tests against measurement (in arXiv:1505.05245 and arXiv:2007.11150), r²SCAN put the d states of Zn and Cd 1.6 to 3.2 eV too high.", "Energies are from the valence-band top, and states are counted down to −12 eV, or −17 for Zn 3d. A shell may have gaps between its marks, so its centre is a mean and needn't be a level. Weight in a distant band can pull a mark far out, and the centre too.", "The shares of the highest filled and the lowest empty state are means over any states that are degenerate with them. Those within 0.3 eV can differ, since a flatter band nearby can outweigh that state.", "The rest of the states lies in shells that aren't named, such as most elements' outer s, or in no orbital, as between the atoms. Most metals' empty p shells aren't projected on, so their neighbours' counts and shares take in part of that weight.", "The remaining notes are on the crystal's structure and ground state.", "The gap in r²SCAN+rVV10 is typically 20 to 30% too narrow, by our tests."], "caution": "The crystal's structure or ground state is in some doubt; see the notes after the results.", "values": {"filled_shells": {"N 2p": {"electrons_per_atom": 3.7, "centre_eV": -4.37, "lower_mark_eV": -9.5, "upper_mark_eV": -1.0}, "H 1s": {"electrons_per_atom": 0.6, "centre_eV": -5.4, "lower_mark_eV": -8.9, "upper_mark_eV": -2.9}, "Zn 3d": {"electrons_per_atom": 10.0, "centre_eV": -4.14, "lower_mark_eV": -5.5, "upper_mark_eV": -2.3}, "C 2p": {"electrons_per_atom": 2.7, "centre_eV": -4.52, "lower_mark_eV": -9.2, "upper_mark_eV": -0.8}, "O 2p": {"electrons_per_atom": 4.9, "centre_eV": -3.18, "lower_mark_eV": -7.2, "upper_mark_eV": -0.4}}, "shares_within_0.3_eV_of_the_valence_band_top_percent": {"O 2p": 59, "C 2p": 36, "N 2p": 2, "Zn 3d": 1, "the rest": 2}, "shares_within_0.3_eV_of_the_conduction_band_bottom_percent": {"C 2p": 78, "N 2p": 15, "O 2p": 2, "H 1s": 2, "the rest": 4}, "shares_of_the_highest_filled_state_percent": {"C 2p": 78, "O 2p": 15, "N 2p": 5, "H 1s": 1, "the rest": 1}, "shares_of_the_lowest_empty_state_percent": {"C 2p": 76, "N 2p": 17, "O 2p": 2, "H 1s": 1, "the rest": 3}}, "structure": {"cell": {"a": 8.028, "b": 9.517, "c": 10.097, "alpha": 105.7, "beta": 97.19, "gamma": 114.62}, "sites": [["N", "2i", 0.1128, 0.2411, 0.2788], ["H", "2i", 0.0003, 0.3742, 0.0226], ["H", "2i", -0.0404, 0.3314, 0.5388], ["H", "2i", 0.067, 1.0075, 0.6054], ["H", "2i", 0.1068, 0.1598, 0.7692], ["H", "2i", 0.128, 0.9897, 0.3355], ["H", "2i", 0.1085, 0.3691, 0.6768], ["H", "2i", 0.2328, 0.4659, 0.2511], ["H", "2i", 0.2717, 0.1057, 0.9413], ["H", "2i", 0.2975, 0.6916, 0.081], ["H", "2i", 0.2916, 0.6083, 0.84], ["H", "2i", 0.3029, 0.9185, 0.5364], ["H", "2i", 0.3774, 0.1883, 0.1706], ["H", "2i", 0.3476, 0.4703, 0.8352], ["Zn", "2i", 0.2785, 0.3435, 0.4832], ["C", "2i", 0.0154, 0.7112, 0.9217], ["C", "2i", 0.0168, 0.0308, 0.7006], ["C", "2i", 0.0222, 0.9193, 0.7777], ["C", "2i", 0.1172, 0.3408, 0.2056], ["C", "2i", 0.165, 0.8735, 0.9771], ["C", "2i", 0.1625, 0.9776, 0.9035], ["C", "2i", 0.3156, 0.9319, 0.1085], ["C", "2i", 0.363, 0.821, 0.1488], ["C", "2i", 0.3557, 0.6699, 0.5799], ["C", "2i", 0.4127, 0.0991, 0.1966], ["C", "2i", 0.4073, 0.9596, 0.6361], ["C", "2i", 0.4505, 0.847, 0.6764], ["C", "2i", 0.4457, 0.2475, 0.6896], ["C", "2i", 0.5008, 0.8747, 0.2755], ["O", "2i", 0.0554, 0.3004, 0.574], ["O", "2i", 0.2028, 0.6092, 0.4879], ["O", "2i", 0.2447, 0.5, 0.8466], ["O", "2i", 0.3645, 0.2078, 0.5583], ["O", "2i", 0.4408, 0.5847, 0.5976], ["O", "2i", 0.5182, 0.6248, 0.2106]], "relaxed_in": "r²SCAN+rVV10", "starting_structure": "a measured one from the Crystallography Open Database"}, "ground_state": {"method": "r²SCAN+rVV10", "program": "our DFT code", "energy_above_hull_meV_per_atom": 145, "magnetic_order": "none"}, "notes_on_the_results": {"notes": ["The remaining notes are on the crystal's structure and ground state.", "The crystal's relaxation moved far from the starting structure.", "Its volume ends 7% smaller than in the measured structure from which it began. The calculation leaves out thermal and zero-point expansion."]}, "run_times": {"this_property": ["Our DFT code, r²SCAN+rVV10 single point with density of states (70 atoms, 36 k-points, 336-point k-mesh for the density of states): 3.2 min on 16 vCPUs (AMD EPYC)."]}}